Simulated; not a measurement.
{"formula": "SrMg3Au", "space_group": "P2_1/m", "property": "Mössbauer parameters", "of": {"nucleus": "197Au"}, "method": {"name": "r²SCAN", "program": "dft", "known_error": "Those of linear gold(I) were 11 to 38% too small, and those of square-planar gold(III) up to 1.9 mm/s off, most of all where the measured one is near zero."}, "notes": ["Spin–orbit coupling is left out, which can move the gradients at and beside Au. In our tests it moved some heavy elements' by next to nothing, and Bi's in Bi₂Se₃ by over half.", "Where the asymmetry is near 1, the signs and Vzz's axis say little.", "The line was fitted to shifts from −1.47 to +2.45 mm/s, so one outside that range may be further off."], "structure": {"cell": {"a": 5.935, "b": 6.188, "c": 7.567, "beta": 112.84}, "sites": [["Sr", "2e", 0.0735, 0.25, 0.369], ["Mg", "2e", 0.0499, 0.25, 0.883], ["Mg", "4f", 0.4736, 0.5055, 0.1994], ["Au", "2e", 0.6603, 0.25, 0.5361]], "relaxed_in": "r²SCAN", "starting_structure": "a calculated one from the Alexandria database"}, "values": {"sites": {"Au": {"isomer_shift_mm_per_s": null, "quadrupole_splitting_mm_per_s": -2.16, "Vzz_1e21_V_per_m2": -18.5, "asymmetry": 0.81, "Vzz_axis": "at 30° to its shortest bond (to Mg)"}}}, "ground_state": {"method": "r²SCAN", "program": "dft", "energy_above_hull_meV_per_atom": 63, "magnetic_order": "none"}, "notes_on_the_results": {"notes": ["The parameters are for atoms at rest. Velocities are for the γ ray of 77.3 keV. The splitting has the sign of eQVzz, for the ground level's tabulated quadrupole moment Q of +547 mb (Stone, IAEA, INDC(NDS)-0833, 2021).", "At Au the isomer shift comes out as +5.80 mm/s.", "By Löwdin's projections in the DFT code, Au's d orbitals hold 9.77 electrons, and dxy + dx²−y² − (dxz + dyz)/2 − dz² is 0.00, with z along the axis of Vzz. These counts move charge from anions to cations, so they compare only between sites with like neighbours, and to about 0.03 electron. A positive imbalance makes Vzz more positive, but uneven p orbitals, which aren't counted, often outweigh it.", "The isomer shift is against a source in Pt, from the density at the nucleus by a straight line that is fitted to the measured shifts of 12 sites. It misses those by nearly a fifth of their range, so the shift isn't given as a value."]}, "run_times": {"this_property": ["r²SCAN single point with electric field gradients (10 atoms, 1,512 k-points): 42 s on 16 vCPUs (Intel Xeon).", "r²SCAN single point with electric field gradients on a coarser k-mesh as a check (10 atoms, 756 k-points): 2.7 min on 4 vCPUs (Intel Xeon).", "r²SCAN single point (10 atoms, 336 k-points): 14 s on 16 vCPUs (AMD EPYC).", "Together these used 26 vCPU-minutes."]}}